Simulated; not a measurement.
{"formula": "TiV6Al", "space_group": "Amm2", "property": "electric field gradients and quadrupole couplings", "method": {"name": "r²SCAN", "program": "dft", "known_error": "In our tests on 74 crystals, none a known magnet or with a U, 83 quadrupole couplings lay typically 10% from the measured ones, but small ones can be far off, and in four salts with nearly degenerate d orbitals Fe's Mössbauer splittings were mostly 1.6 to 3 times too large."}, "notes": ["The gradients are for atoms at rest. Vzz is the tensor's principal value of largest size. A coupling is the size of eQVzz/h, for the isotope's tabulated quadrupole moment Q (Stone, IAEA, INDC(NDS)-0833, 2021). A site's number counts its element's sites in the structure's order.", "The remaining notes are on the crystal's structure and ground state.", "r²SCAN can give a metal moments that are too large, or that the real one lacks, and can choose the wrong order.", "r²SCAN's large moments on V made several metals' volumes over 5% too large in our tests."], "caution": "The crystal's structure or ground state is in some doubt; see the notes after the results.", "structure": {"cell": {"a": 4.304, "b": 6.204, "c": 8.722}, "sites": [["Ti", "2a", 0, 0, 0], ["V", "2a", 0, 0, 0.4789], ["V", "2b", 0.5, 0, 0.7434], ["V", "4d", 0, 0.227, 0.7402], ["V", "4e", 0.5, 0.2392, 0.4916], ["Al", "2b", 0.5, 0, 0.2384]], "relaxed_in": "r²SCAN", "starting_structure": "a calculated one from the Alexandria database"}, "values": {"sites": {"Ti": {"Vzz_1e21_V_per_m2": -1.53, "asymmetry": 0.34, "isotope": "49Ti", "quadrupole_coupling_size_MHz": 9.12, "highest_NQR_line_MHz": 1.93}, "V1": {"Vzz_1e21_V_per_m2": -1.77, "asymmetry": 0.38, "isotope": "51V", "quadrupole_coupling_size_MHz": 2.23, "highest_NQR_line_MHz": 0.471}, "V2": {"Vzz_1e21_V_per_m2": 4.18, "asymmetry": 0.03, "isotope": "51V", "quadrupole_coupling_size_MHz": 5.26, "highest_NQR_line_MHz": 1.13}, "V3": {"Vzz_1e21_V_per_m2": -1.29, "asymmetry": 0.47, "isotope": "51V", "quadrupole_coupling_size_MHz": 1.62, "highest_NQR_line_MHz": 0.339}, "V4": {"Vzz_1e21_V_per_m2": 1.48, "asymmetry": 0.23, "isotope": "51V", "quadrupole_coupling_size_MHz": 1.86, "highest_NQR_line_MHz": 0.396}, "Al": {"Vzz_1e21_V_per_m2": -0.74, "asymmetry": 0.71, "Vzz_axis": "along c", "isotope": "27Al", "quadrupole_coupling_size_MHz": 2.61, "highest_NQR_line_MHz": 0.725}}}, "ground_state": {"method": "r²SCAN", "program": "dft", "energy_above_hull_meV_per_atom": 11, "magnetic_order": "ferrimagnetic"}, "notes_on_the_results": {"notes": ["By Löwdin's projections, Al's p orbital along the axis of Vzz holds 1.00 electrons, and the two across it 0.97 each on average. These counts move charge from anions to cations, so they compare only between sites with like neighbours, and to about 0.03 electron. In our tests an imbalance of under 0.2 electron followed the gradient poorly.", "At Ti, V1, V2, V3 and V4, a coarser mesh of k-points may change the gradient by up to a quarter, or by 0.04 × 10²¹ V/m² where it is small.", "The gradients are those of the magnetic state, whose order, uneven filling of the orbitals or slight distortion can give a site a gradient or an asymmetry that the structure's symmetry forbids. Where it makes a site's atoms differ, the largest is given. Vzz runs from −1.29 to −0.84 at V3 and from +0.77 to +1.48 at V4. An NQR line leaves out the hyperfine field of that order, which would split it.", "The remaining notes are on the crystal's structure and ground state.", "In its magnetic order, a distortion shifts atoms by up to 0.02 Å, which is averaged out in the structure that is given."]}, "run_times": {"this_property": ["r²SCAN single point with electric field gradients, 2 runs (16 atoms, spin-polarised): 2.2 min (360 k-points) and 5.0 min (864 k-points) on 16 vCPUs.", "r²SCAN single point (16 atoms, 360 k-points, spin-polarised): 4.8 min on 16 vCPUs (Intel Xeon).", "Together these used 3.2 vCPU-hours."]}}